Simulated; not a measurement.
{"film": "amorphous In–Ga oxide (In:Ga = 1:2)", "defect": "one added O", "series": "Added O atoms in amorphous In–Ga oxide (In:Ga = 1:2), from site to site", "method": "Plane-wave PAW DFT in our DFT code, at the one k-point (¼, ¼, ¼) and at the film's own fixed lattice. r²SCAN found the structures, with the middle of a smooth cutoff at 330 eV in the searches and then at 540 eV. HSE06, DD-PBE0 and HISS are single points at those structures, at 510 eV. DD-PBE0 has 1/ε∞ = 0.284 of exact exchange, by the film's calculated ε∞, and HISS is a double range-separated hybrid. An even number of electrons was relaxed without spin, and then tested for a lower magnetic state in r²SCAN, but in the hybrids only at a peroxide's saddles with a narrow gap. \"HSE06, relaxed\" is no single point, but has each structure converged again in HSE06. At each charge DFT relaxed starting structures about the site. Where a first round of those gave a form of the wanted sort, with an even number of electrons, a learned potential proposed more. The lowest form of that sort was taken, which needn't be the lowest in the cell. Where hops were searched, it then settled, step by step, into any lower minimum that it reaches with its charge kept, either over less than 0.2 eV or, if that minimum is no hop away, by a way no higher than its lowest hop. The film wasn't annealed about it. At −2 the added O is an oxide ion like the rest, and is taken to be the one that is left over when all O are matched to the perfect film's sites by the least movement. At 0 two O are bonded, as a peroxide. The first starts lay within about 3.5 Å of the chosen O, and were followed wherever they relaxed to. The charge −1, which has one hole within 4.2 Å of the added O, was searched from their forms. A single hole counts as trapped if two atoms have at least 0.45 of its spin in r²SCAN, by Hirshfeld's moments. r²SCAN tends to spread a hole, and to distort the film too little about it. It may find none where a hybrid would, and the hybrids' single points may bind one too weakly. That, or a missed form, would make the correlation energy U too low. So a hole was also relaxed in HSE06 directly, with the metals pushed back from one O near the defect, and the spin set there. It began from r²SCAN's lowest minimum, or from the form with no hole, and r²SCAN's starts may include its result. In \"HSE06, relaxed\", levels and comparisons between sites take the lower of the two forms, unless that hole went over 4.2 Å away. Where it's over 0.1 eV the lower, those comparisons leave out the other methods' values that involve this charge, as a film's means always do. They leave out those values in every method where HSE06's hole didn't stay at the defect, and r²SCAN's lies over 0.2 eV above one that spread or went elsewhere. A formation energy has the Fermi level at the same method's conduction edge, counts O from ½O₂ at rest, and has Kumagai and Oba's correction for a charge's images. A level (q/q′) is the Fermi level at which those charges' lowest forms tie. Unless they say otherwise, levels are counted from the same method's conduction edge in the perfect cell, with its atoms at rest, so a positive one is in the band. The valence edge is that cell's highest filled level, and a level under it means that the holes would rather be in the band. Two charges' forms may lie at different places, and what is calculated from both then includes the energy of that move. The edges are from a 2×2×2 mesh through Γ. Electrons that spread over more than a quarter of the atoms are the band's, and give no value. Atoms' charges and spins, lengths and harmonic wavenumbers are r²SCAN's, the last with all but the defect's own atoms held. A free energy adds the ideal gases, those atoms' modes and an O₂'s spin states, less the chosen O's three modes for each O of the film that those atoms include or replace, and no other change in the film's vibrations or edges. To see whether the glass itself had relaxed, each of r²SCAN's forms was undone and relaxed, which can miss a gain. A form one hop away wasn't, and may include one. It's the end of a hop that was recorded, and others may end lower. In, Ga and Zn count as bonded to O, F or N within 2.65, 2.35 and 2.5 Å, and to Cl within 0.35 more. Two anions are bonded within 2.1 Å, or 2.3 with Cl. A metal's count of O leaves out an added O₂. Its bond to O is broken or made if it passes that length by 0.15 Å on both sides. Coordinates are in Å from the middle of the defect's anions, or from the O that has most of a lone hole, as are a form's distances to the chosen site and to other forms. The film's change leaves out any atom that is added or taken out, with its bonds.", "film's_making": "The film is modelled by 8 cubic, periodic and stoichiometric cells of 180 atoms, with no surface and no hydrogen of their own. A learned potential cooled each from a melt, at 10 K/ps from 1,900 to 700 K, at no pressure. r²SCAN relaxed the cells to zero pressure, though a cube keeps a shear stress of about 1 GPa, and aged them: it put a vacancy (neutral, and +2) or a proton at each O, or a hydride beside each metal atom, relaxed, undid that and relaxed again, and kept any form that was over 0.04 eV lower with no O–O or metal–metal bond. A wider search can still find lower ones. A sputtered or ALD film isn't made so, and its structure may differ.", "known_errors": "At 30 sites of ten such defects in three compositions, r²SCAN's search was repeated with up to twice the starts and other random shakes. Of their 55 forms, 51 kept their energy within 0.05 eV. The other four differed by 0.3 to 0.5 eV (20 to 35% of r²SCAN's mean gap), two each way, so a search can miss a lower form. In cells four times as large, relaxed again in r²SCAN at the lower cutoff and with no new search, 55 formation energies moved by 0.13 eV, and 39 levels by 0.12 (root mean squares; both about 9% of that gap). Those of charged added O, of two holes and of two trapped electrons moved by up to 0.5. At the same structures, 16 r²SCAN levels differed in VASP by 0.04 eV, and 47 formation energies by 0.08 (root mean squares; 3 and 6% of that gap). From each method's conduction edge, 27 two-electron levels of added O, and of N, F or Cl in an O's place, lay on average 0.60 eV higher in r²SCAN than in the RPA with G₀W₀'s edge, and 0.42 higher in HSE06 (20 and 14% of G₀W₀'s gap). DD-PBE0's and HISS's differed from the RPA's by 2 and 4% of it (root mean squares).", "lab_check": "No energy or level of this defect in an amorphous film was compared with a measurement, so those and their trends with composition are unchecked. We found no sound measured energy of a peroxide of In, Ga or Zn. In crystals, the enthalpies of making Li₂O₂, SrO₂ and BaO₂ from their metals' oxides and O₂ were compared with measured ones, at 298 K and with r²SCAN's harmonic modes. HSE06's were too high by 0.29 eV for each added O (a root mean square; 49% of their size), which misses our bar of 0.2 eV, DD-PBE0's by 49%, HISS's by 41% and r²SCAN's by 27%. HSE06's changes between metals were off by 17% of the measured changes, within our bar of 50%. HSE06's gap of amorphous InGaZnO₄ is 21% under measured ones, and DD-PBE0's and HISS's are 8 to 9% over.", "cell": {"atoms": "In24 Ga48 O108", "side_Å": 13.07, "film's_density_g/cm³": 5.82}, "site": "cell 6, site 92, an O that was chosen at random, apart from its cell's others", "cell's_gap_eV": {"r²SCAN": 1.98, "HSE06": 3.03, "DD-PBE0": 4.06, "HISS": 4.0, "HSE06, relaxed": 3.09}, "calculated_static_permittivity_in_the_correction": 12.8, "charges": [{"charge": "0", "starting_structures": "54", "it_is": "a peroxide ion", "bonds": ["O–O at 1.478 Å"], "its_anions": [{"atom": "O", "its_metals_(and_how_many_O_each_has)": "Ga at 1.88 Å (4 O), Ga at 2.12 Å (5 O)", "Bader_charge_e": -0.74}, {"atom": "O", "its_metals_(and_how_many_O_each_has)": "Ga at 2.00 Å (5 O), Ga at 2.01 Å (4 O)", "Bader_charge_e": -0.71}], "from_the_chosen_site_Å": 3.12, "film's_change": {"furthest_move": "O by 0.63 Å", "move_over_0.5_Å": "2 O, 1 In and 1 Ga", "bonds_broken": "1 In–O and 1 Ga–O", "bonds_made": "1 In–O"}, "atoms_within_3.5_Å_xyz": "O 0.16 -0.13 0.71; O -0.16 0.13 -0.71; Ga -1.46 1.57 -0.21; Ga 1.94 -0.52 1.13; Ga -1.51 -1.34 1.22; Ga -0.64 -1.55 -1.71; O -2.34 0.23 0.80; O -1.08 -2.44 -0.19; O -0.19 2.80 -0.93; O 2.92 -0.23 -0.41; O 0.94 -1.79 -2.53; O 1.86 -2.33 1.45; O -1.30 2.80 1.28; O -1.73 -0.72 -2.87", "its_own_atoms'_wavenumbers_cm⁻¹": [908, 575, 486, 357, 256, 244], "formation_energy_eV": {"r²SCAN": 0.9, "HSE06": 1.08, "DD-PBE0": 1.07, "HISS": 1.06, "HSE06, relaxed": 1.07}, "to_add_for_a_free_energy_eV": {"against": "0.2 bar of O₂"}}, {"charge": "−1", "starting_structures": "8", "its_anions": [{"atom": "O", "its_metals_(and_how_many_O_each_has)": "Ga at 1.80 Å (4 O), Ga at 1.84 Å (5 O), In at 2.27 Å (7 O)", "Bader_charge_e": -1.27, "spin": 0.06}], "atoms_with_at_least_0.1_of_the_hole's_spin": [{"atom": "O", "its_metals_(and_how_many_O_each_has)": "Ga at 1.96 Å (5 O), Ga at 2.20 Å (6 O), In at 2.23 Å (6 O)", "Bader_charge_e": -0.98, "spin": 0.56, "is_the_defect's_own_atom": false}, {"atom": "O", "its_metals_(and_how_many_O_each_has)": "In at 2.11 Å (6 O), In at 2.12 Å (6 O), In at 2.13 Å (6 O)", "Bader_charge_e": -1.09, "spin": 0.32, "from_the_first_Å": 2.34, "is_the_defect's_own_atom": false}], "from_the_chosen_site_Å": 1.68, "film's_change": {"furthest_move": "O by 1.30 Å", "move_over_0.5_Å": "3 O and 1 Ga", "bonds_broken": "1 In–O and 2 Ga–O", "bonds_made": "1 In–O and 4 Ga–O"}, "atoms_within_3.5_Å_xyz": "O 0.00 0.00 0.00; Ga 1.70 0.36 -0.46; Ga -0.53 -1.26 1.23; In -0.98 0.47 -1.99; O 1.29 0.35 -2.32; O -2.30 -1.26 0.59; O 0.65 -2.60 0.43; O -0.57 2.45 -1.03; O -0.08 0.05 2.77; O -0.70 -1.67 -2.31; O 2.23 2.07 0.00; O 2.95 -0.92 -0.55; Ga 0.63 3.18 0.19; O 0.18 2.70 1.89; Ga -1.28 1.69 2.63; O -2.62 1.91 1.25", "formation_energy_eV": {"r²SCAN": -0.62, "HSE06": -0.42, "DD-PBE0": -0.87, "HISS": -0.83, "HSE06, relaxed": -0.45}, "of_which_the_images'_correction_in_r²SCAN_eV": 0.09, "the_hole_as_it_relaxed_in_HSE06_directly,_with_that_method's_lengths_and_spins": {"its_anions": [{"atom": "O", "its_metals_(and_how_many_O_each_has)": "Ga at 1.79 Å (4 O), Ga at 1.84 Å (5 O), In at 2.26 Å (7 O)", "spin": 0.05}], "atoms_with_at_least_0.1_of_the_hole's_spin": [{"atom": "O", "its_metals_(and_how_many_O_each_has)": "Ga at 1.98 Å (5 O), In at 2.24 Å (6 O), Ga at 2.25 Å (6 O)", "spin": 0.68, "is_the_defect's_own_atom": false}, {"atom": "O", "its_metals_(and_how_many_O_each_has)": "In at 2.10 Å (6 O), In at 2.11 Å (6 O), In at 2.11 Å (6 O)", "spin": 0.24, "from_the_first_Å": 2.34, "is_the_defect's_own_atom": false}], "from_the_chosen_site_Å": 1.67, "from_the_other_charges'_forms_Å": {"0": 2.9, "−2": 0.2}, "film's_change": {"furthest_move": "O by 1.30 Å", "move_over_0.5_Å": "3 O and 1 Ga", "bonds_broken": "1 In–O and 2 Ga–O", "bonds_made": "1 In–O and 2 Ga–O"}, "formation_energy_eV": {"HSE06, relaxed": -0.46}}}, {"charge": "−2", "starting_structures": "39", "it_is": "an oxide ion", "its_anions": [{"atom": "O", "its_metals_(and_how_many_O_each_has)": "Ga at 1.80 Å (4 O), Ga at 1.85 Å (5 O), In at 2.25 Å (7 O)", "Bader_charge_e": -1.3}], "from_the_chosen_site_Å": 1.83, "film's_change": {"furthest_move": "O by 1.23 Å", "move_over_0.5_Å": "4 O, 1 Ga and 1 In", "bonds_broken": "3 In–O and 2 Ga–O", "bonds_made": "3 In–O and 4 Ga–O"}, "atoms_within_3.5_Å_xyz": "O 0.00 0.00 0.00; Ga 1.73 0.22 -0.46; Ga -0.42 -1.41 1.13; In -0.93 0.34 -2.02; O -0.54 2.37 -1.09; O 1.34 0.21 -2.33; O -2.23 -1.44 0.63; O -0.01 -0.12 2.76; O 0.79 -2.67 0.42; O 2.29 1.93 -0.03; O -0.65 -1.81 -2.31; Ga 0.67 3.00 0.15; O 0.21 2.52 1.85; O 3.02 -1.03 -0.54; Ga -1.24 1.51 2.59; O -2.59 1.77 1.21; O -2.95 0.94 -1.54", "its_own_atoms'_wavenumbers_cm⁻¹": [711, 497, 318], "highest_filled_Kohn–Sham_level,_where_it's_over_the_valence_edge_and_lies_at_the_defect,_from_the_conduction_edge_eV": {"r²SCAN": -1.4, "HSE06": -2.5, "DD-PBE0": -3.54, "HISS": -3.52, "HSE06, relaxed": -2.56}, "formation_energy_eV": {"r²SCAN": -1.77, "HSE06": -1.94, "DD-PBE0": -2.83, "HISS": -2.82, "HSE06, relaxed": -2.01}, "of_which_the_images'_correction_in_r²SCAN_eV": 0.32, "to_add_for_a_free_energy_eV": {"against": "0.2 bar of O₂"}}], "between_the_charges'_forms_in_r²SCAN_Å": {"0 and −1": 2.8, "0 and −2": 2.8, "−1 and −2": 0.2}, "levels_from_the_conduction_edge_eV": {"(0/−2)": {"r²SCAN": -1.34, "HSE06": -1.51, "DD-PBE0": -1.95, "HISS": -1.94, "HSE06, relaxed": -1.54}, "(0/−1)": {"r²SCAN": -1.52, "HSE06": -1.5, "DD-PBE0": -1.94, "HISS": -1.89, "HSE06, relaxed": -1.53}, "(−1/−2)": {"r²SCAN": -1.16, "HSE06": -1.52, "DD-PBE0": -1.96, "HISS": -1.99, "HSE06, relaxed": -1.55}}, "those_levels_over_the_valence_edge_eV": {"(0/−2)": {"r²SCAN": 0.64, "HSE06": 1.52, "DD-PBE0": 2.11, "HISS": 2.07, "HSE06, relaxed": 1.55}, "(0/−1)": {"r²SCAN": 0.46, "HSE06": 1.53, "DD-PBE0": 2.12, "HISS": 2.12, "HSE06, relaxed": 1.56}, "(−1/−2)": {"r²SCAN": 0.82, "HSE06": 1.52, "DD-PBE0": 2.1, "HISS": 2.02, "HSE06, relaxed": 1.54}}, "correlation_energy_U,_the_second_electron's_level_less_the_first's_eV": {"r²SCAN": 0.36, "HSE06": -0.01, "DD-PBE0": -0.02, "HISS": -0.1, "HSE06, relaxed": -0.03}, "stablest_of_these_charges_at_the_conduction_edge,_before_any_hop": {"r²SCAN": "−2", "HSE06": "−2", "DD-PBE0": "−2", "HISS": "−2", "HSE06, relaxed": "−2"}, "those_methods_agree_on_it": true, "notes": ["At charge −1, the film doesn't go back once the defect is undone, but in r²SCAN stays 0.19 eV over where it began.", "At charge −2, the film doesn't go back once the defect is undone, but in r²SCAN stays 0.19 eV over where it began."], "note_on_the_runs": "A run of rough relaxations has up to four, with the time of all and the steps of the longest.", "run_times": ["rough r²SCAN relaxations of a search, in our DFT code, 38 runs (180 to 181 atoms): 110 to 2,160 s each on 4 vCPUs (AMD EPYC, Intel Xeon).", "relaxations with a learned potential, and not DFT, 2 runs (181 atoms): 6 to 8 s each on one shared H100.", "r²SCAN relaxation and single point, in our DFT code, 6 runs (180 to 181 atoms): 217 to 781 s each on 8 vCPUs (AMD EPYC, Intel Xeon).", "single points in HSE06, DD-PBE0, HISS, with the search for lower states, in our DFT code, 3 runs (181 atoms): 39 to 117 s each on one H100.", "HSE06 relaxation and single point, in our DFT code, 5 runs (180 to 181 atoms): 22 to 50 s each on one H100.", "r²SCAN force constants by finite differences, in our DFT code, 3 runs (180 to 181 atoms): 181 to 534 s each on 8 vCPUs (AMD EPYC, Intel Xeon).", "the molecule O₂ in each method, in our DFT code (2 atoms): 44 s on one H200.", "single points in HSE06, DD-PBE0, HISS, with the search for lower states, in our DFT code (180 atoms): 1,153 s on 16 vCPUs (Intel Xeon).", "single points in r²SCAN, HSE06, DD-PBE0, HISS, with the search for lower states, in our DFT code (180 atoms): 3,346 s on 32 vCPUs (AMD EPYC).", "single points in HSE06, with the search for lower states, in our DFT code (180 atoms): 42 s on one H100."]}